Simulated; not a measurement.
{"formula": "Mg4(CN2)N2", "space_group": "Pnma", "property": "band gap under pressure", "method": {"name": "r²SCAN, from cells of slightly less and more volume with the shape and atoms relaxed, at 0 K", "program": "dft", "known_error": "In our tests of r²SCAN on nine mostly stiff crystals without moments, the gap's dE/d ln V was on average 1.0 eV from the measured one and its dE/dP 7 meV per GPa, though a soft crystal's error per GPa can be many times that."}, "notes": ["The remaining notes are on the crystal's structure and ground state.", "The gap in r²SCAN is typically 20 to 30% too narrow, by our tests."], "caution": "Some of these results are doubtful; see the notes after them.", "structure": {"cell": {"a": 10.144, "b": 3.172, "c": 12.455}, "sites": [["Mg", "4c", 0.1062, 0.25, 0.0495], ["Mg", "4c", 0.1451, 0.25, 0.6376], ["Mg", "4c", 0.3641, 0.25, 0.3405], ["Mg", "4c", 0.3834, 0.25, 0.7377], ["C", "4c", 0.1186, 0.25, 0.4255], ["N", "4c", 0.0181, 0.25, 0.3697], ["N", "4c", 0.0193, 0.25, 0.8871], ["N", "4c", 0.2216, 0.25, 0.4768], ["N", "4c", 0.2438, 0.25, 0.2022]], "relaxed_in": "r²SCAN", "starting_structure": "a calculated one from the Alexandria database"}, "values": {"gap_slope_with_pressure_meV_per_GPa": 29.8, "gap_slope_with_log_volume_eV": -3.11, "least_direct_gap_slope_with_log_volume_eV": -3.11, "hydrostatic_bulk_modulus_GPa": 104}, "ground_state": {"method": "r²SCAN", "program": "dft", "energy_above_hull_meV_per_atom": 77, "band_gap_eV": 2.54, "magnetic_order": "none"}, "notes_on_the_results": {"notes": ["With 2% less and more volume (steps of 0.02 in ln V), and the shape and atoms relaxed, the pressure changes by +2.17 and −2.00 GPa, which is a bulk modulus of 104 GPa. Each 1% of volume changes a by 0.28%, b by 0.30% and c by 0.42%.", "The r²SCAN gap changes by +64 meV when squeezed and by −61 meV when stretched, so dE/d ln V is −3.11 eV and dE/dP is 29.8 meV per GPa.", "The gap stays direct, so the least direct gap has nearly the same slope.", "A small strain leads to a lower energy, so the structure may be unstable, and these results are for it with its symmetry kept."]}, "run_times": {"this_property": ["r²SCAN relaxation in a fixed cell, 6 runs (36 atoms, 108 k-points): from 13 s (2 steps) to 37 s (6 steps) on 16 vCPUs (AMD EPYC), summing to 2.6 min.", "r²SCAN single point with band energies, 3 runs (36 atoms, 24 k-points, bands at 36 k-points): 11 to 12 s each on 16 vCPUs (AMD EPYC), summing to 34 s.", "Together these used 50 vCPU-minutes."]}}